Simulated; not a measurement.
{"formula": "AgCu3S3", "space_group": "R-3", "property": "relaxed structure and formation energy", "method": {"name": "r²SCAN", "program": "dft", "known_error": "On compounds other than oxides and halides in our tests, it missed measured formation enthalpies by 0.06 eV per atom and volumes by 1.6% on average. Its competing phases and elements may have used any of our builds. Put on one zero, their energies agreed within 0.13 meV per atom in nine of ten, but about one magnetic run in fifty ended in another state."}, "notes": ["A learned potential took the relaxation's first steps, and DFT finished it. No distortion of lower symmetry was looked for, except any that an order of spins or orbitals brings, so the crystal may be unstable against one.", "The hull is built from a list of measured and predicted phases of these elements, in the same method. Most of those were relaxed by a learned potential and then loosely by DFT, which in a few left the potential's cell as it was.", "In our tests the cohesive energies of 22 transition metals missed by 0.4 eV per atom on average, and a compound carries its elements' errors in proportion.", "The states at the Fermi level are averaged over about 0.1 eV.", "The formation energy is relative to fcc Ag, fcc Cu and orthorhombic S₈.", "Our list of phases has no other structure of this formula, so none was compared."], "structure": {"cell": {"a": 6.521, "c": 19.463}, "sites": [["Ag", "6c", 0, 0, 0.1656], ["Cu", "18f", 0.0011, 0.3351, 0.7084], ["S", "18f", 0.0015, 0.3324, 0.2536]], "relaxed_in": "r²SCAN", "before_relaxation": {"source": "a calculated one from the Alexandria database", "space_group": "R-3", "cell": {"a": 6.568, "c": 19.669}, "sites": [["Ag", "6c", 0, 0, 0.1656], ["Cu", "18f", 0.0003, 0.3351, 0.7076], ["S", "18f", 0.0003, 0.331, 0.2535]]}}, "values": {"formation_energy_eV_per_atom": -0.185, "energy_above_hull_meV_per_atom": 66, "cohesive_energy_eV_per_atom": 3.53, "band_gap_eV": 0.0, "states_at_fermi_level_per_eV_per_atom": 0.77, "unenhanced_sommerfeld_coefficient_mJ_per_K2_per_mol_of_atoms": 1.81, "density_g_per_cm3": 5.49, "volume_Å3_per_atom": 17.07, "magnetic_order": "none", "dimensions_of_bonding": 3, "is_polar": false, "nearest_neighbours_Å": {"Cu–S": 2.29, "Ag–S": 2.75}, "neighbours": {"Ag": "6 S (3 at 2.75 and 3 at 2.76 Å) [AgS₆ octahedron, angles 86 to 94°]", "Cu": "4 S (1 at 2.29, 2 at 2.30 and 1 at 2.37 Å) and 3 Cu (2 at 2.71 and 1 at 2.73 Å) [CuS₄ tetrahedron]", "S": "4 Cu (1 at 2.29, 2 at 2.30 and 1 at 2.37 Å) and 2 Ag at 2.75 and 2.76 Å"}, "shortest_distances_of_other_pairs_Å": {"Ag–Cu": 3.24, "Ag–Ag": 3.77}, "lowest_mixture_of_other_formulas": [{"formula": "CuS", "space_group": "R-3m", "share_of_atoms": 0.857, "formation_energy_eV_per_atom": -0.293, "structure_is_from": "our own calculations"}, {"formula": "Ag", "share_of_atoms": 0.143}], "energy_above_that_mixture_meV_per_atom": 66}, "notes_on_the_results": {"notes": ["Through its 6 S, Ag shares edges with 3 Ag and 6 Cu, and corners with 12 Cu. Through its 4 S, Cu shares edges with 2 Ag and 3 Cu, and corners with 4 Ag and 6 Cu (Cu–S–Cu 109 to 111°).", "The CuS in the mixture lies 8 meV per atom below a measured form, which is in space group P6_3/mmc (COD 9009723).", "No lower state came from starting with parallel or opposed spins."]}, "run_times": {"relaxation_and_ground_state": ["The learned potential PET-MAD, first guess at the structure, which DFT may not use (14 atoms): 13 s on 4 vCPUs (Intel Xeon).", "r²SCAN single point, 3 runs (14 atoms): from 14 s (50 k-points, spin-polarised) to 33 s (200 k-points, light settings) on 4 vCPUs, summing to 67 s.", "r²SCAN single point, 9 runs: from 13 s (14 atoms, 196 k-points, spin-polarised, light settings) to 87 s (28 atoms, 100 k-points, spin-polarised, light settings) on 16 vCPUs, summing to 4.2 min.", "r²SCAN relaxation (14 atoms, 196 k-points, 5 steps): 19 s on 16 vCPUs (Intel Xeon).", "r²SCAN single point with band energies (14 atoms, 200 k-points, bands at 138 k-points): 10 s on 16 vCPUs (AMD EPYC).", "Together these used 80 vCPU-minutes."]}}